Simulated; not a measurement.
{"material": "amorphous Si₃₂Ge₁₃Te₅₅", "nominal_atomic_percent": {"Ge": 13.0, "Si": 32.0, "Te": 55.0}, "how_its_cells_were_made": "A learned potential (a NEP) cooled 6 melts of about 100 atoms (starting temperature 1200 K) at 0.7 K/ps, under 0.3 GPa, and another, PET-MAD, annealed them. VASP, in r²SCAN+rVV10 without spin, then relaxed each glass's atoms and volume at 0 K. The melts were cooled under a load, which was chosen to bring six trial glasses near their measured densities. So fast a quench leaves more disorder than a real glass has, and the composition may really crystallise or unmix.", "cell": "Number 4 of 6. One cell's values scatter about the glass's.", "atoms_in_the_cell": {"Ge": 13, "Si": 32, "Te": 55}, "structure": {"method": "A learned potential's quench, last relaxed in r²SCAN+rVV10 by our DFT code.", "cubic_cell_side_angstrom": 14.828, "positions_angstrom": {"Ge": [[6.03, 13.77, 7.12], [5.88, 12.33, 3.26], [8.2, 5.4, 10.71], [14.04, 6.82, 14.57], [3.66, 13.47, 2.66], [12.89, 4.94, 6.79], [4.26, 1.02, 3.6], [10.77, 8.38, 11.47], [2.55, 10.12, 7.99], [9.63, 12.25, 5.35], [8.87, 3.0, 10.63], [3.04, 1.62, 8.23], [7.39, 13.43, 5.03]], "Si": [[2.99, 13.08, 10.6], [8.7, 6.01, 3.04], [0.27, 14.33, 14.73], [12.5, 12.92, 2.02], [0.45, 13.71, 7.93], [11.99, 4.61, 12.73], [7.38, 8.22, 13.18], [2.33, 7.71, 0.02], [2.41, 0.19, 14.18], [2.19, 0.14, 11.82], [3.26, 5.65, 0.67], [7.26, 8.82, 9.51], [10.26, 11.84, 9.49], [11.47, 4.36, 4.93], [6.83, 12.92, 9.23], [0.03, 0.99, 11.27], [8.37, 6.11, 13.04], [7.07, 9.38, 2.09], [2.67, 14.05, 8.51], [5.59, 5.97, 0.86], [1.72, 5.76, 7.09], [8.17, 14.64, 10.11], [13.25, 7.25, 7.31], [3.31, 2.09, 0.41], [4.64, 6.25, 8.4], [10.2, 4.95, 1.49], [0.19, 12.26, 4.84], [8.14, 10.94, 8.89], [9.99, 1.22, 3.33], [10.51, 5.9, 14.08], [13.08, 4.79, 10.57], [6.11, 8.19, 0.33]], "Te": [[9.14, 1.48, 8.48], [6.91, 4.41, 14.2], [2.01, 11.44, 3.35], [13.83, 4.19, 14.42], [0.92, 7.74, 12.79], [10.78, 13.36, 7.49], [3.68, 1.91, 10.82], [8.24, 10.26, 6.45], [1.83, 10.86, 10.53], [5.47, 1.47, 7.24], [9.99, 13.48, 11.41], [0.3, 14.68, 5.57], [12.41, 11.84, 14.57], [12.13, 10.38, 10.27], [5.6, 1.6, 1.33], [9.26, 7.22, 9.1], [6.21, 5.64, 3.26], [0.02, 11.27, 7.25], [5.39, 12.7, 11.33], [7.14, 1.35, 11.82], [9.33, 8.48, 2.77], [0.45, 3.46, 10.73], [12.85, 11.3, 3.94], [11.66, 3.79, 8.75], [0.5, 8.01, 1.78], [13.69, 7.16, 9.87], [3.7, 12.51, 6.77], [1.98, 2.34, 2.59], [2.91, 3.99, 13.66], [13.53, 14.51, 9.55], [14.1, 0.03, 2.17], [4.03, 9.5, 14.6], [10.1, 13.73, 2.28], [2.34, 6.51, 9.45], [9.09, 5.03, 5.35], [8.98, 10.07, 12.73], [7.27, 11.69, 1.09], [13.43, 0.72, 13.33], [5.61, 8.41, 11.38], [11.42, 8.64, 6.59], [0.56, 7.71, 5.97], [3.98, 5.12, 6.22], [7.65, 1.16, 4.34], [0.36, 3.71, 6.55], [3.75, 13.02, 0.02], [10.04, 2.45, 1.14], [1.76, 5.24, 2.68], [5.66, 8.4, 7.57], [11.76, 8.09, 14.44], [10.76, 2.43, 12.33], [5.38, 9.82, 3.89], [5.95, 4.56, 9.71], [12.24, 5.62, 2.9], [11.78, 1.83, 4.99], [0.35, 11.84, 14.34]]}}, "density": {"method": "The volume that VASP's r²SCAN+rVV10 gave after the learned potential's quench.", "known_error": "It was about 4% under the measured density in 32 chalcogenide glasses and films.", "g_per_cm3": 4.51}, "thermal_conductivity": {"method": "Calculated by the harmonic theory of Allen and Feldman, in r²SCAN+rVV10 without spin, by our plane-wave PAW DFT code. That relaxed the cell's atoms again at its volume, to 0.003 eV/Å, and found its force constants by perturbation theory, at 300 eV and Γ. They were interpolated to 4×4×4 wavevectors. The long-ranged forces of the Born charges are left out in this cell, where the filled and empty levels at that k-point, which may be a defect's, lie within 0.5 eV, and the levels there are smeared by 0.05 eV. A mode's diffusivity sums its couplings to the others by the heat flux, and we gave that sum's delta function a Gaussian's standard deviation of 0.38 meV, which is four spacings of the lower half of the modes. The modes have Bose–Einstein statistics, and the structure is frozen at every temperature. Anharmonicity, the long free paths of sound waves, any electrons' heat and a film's interfaces are left out.", "known_error": "It usually reads low, and it failed its check on changes. For about 35 chalcogenide glasses and films at room temperature, it gave a median of about 0.75 of the measured value, and 0.6 to 1.15 for eight in ten. Most bulk selenides read about 0.7, as did Ge₂Sb₂Te₅, the best-measured film, while one laboratory's films and two Te-rich glasses mostly read high. It followed the changes among bulk Ge–Ga–Se glasses, but among like tellurides it did worse than assuming none. Other temperatures are unchecked, and many such glasses soften or crystallise below 600 K.", "at_300_k_w_per_m_k": 0.128, "along_x_y_and_z_at_300_k_w_per_m_k": [0.144, 0.112, 0.129], "by_temperature_w_per_m_k": {"100 K": 0.116, "150 K": 0.122, "200 K": 0.126, "250 K": 0.127, "300 K": 0.128, "400 K": 0.129, "500 K": 0.13, "600 K": 0.13}}, "run_times": ["r²SCAN+rVV10 relaxation, perturbation theory and Allen–Feldman sums in our DFT code (100 atoms): 1,184 s on 16 vCPUs (AMD EPYC)."]}